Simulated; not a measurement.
{"formula": "Ag5PS4Br2", "space_group": "Amm2", "property": "relaxed structure and formation energy", "method": {"name": "r²SCAN", "program": "dft", "known_error": "On compounds other than oxides and halides in our tests, it missed measured formation enthalpies by 0.06 eV per atom and volumes by 1.6% on average. Its competing phases and elements may have used any of our builds. Put on one zero, their energies agreed within 0.13 meV per atom in nine of ten, but about one magnetic run in fifty ended in another state."}, "notes": ["A learned potential took the relaxation's first steps, and DFT finished it. No distortion of lower symmetry was looked for, except any that an order of spins or orbitals brings, so the crystal may be unstable against one.", "The hull is built from a list of measured and predicted phases of these elements, in the same method. Most of those were relaxed by a learned potential and then loosely by DFT, which in a few left the potential's cell as it was.", "In our tests the cohesive energies of 22 transition metals missed by 0.4 eV per atom on average, and a compound carries its elements' errors in proportion.", "A label such as Ag1 counts that element's sites, in the structure's order.", "Our list of phases has no other structure of this formula, so none was compared.", "r²SCAN puts Cu's and Ag's filled d levels too high, so such a compound's gap is typically 0.6 to 1.1 eV too narrow, and can close."], "values": {"formation_energy_eV_per_atom": -0.331, "energy_above_hull_meV_per_atom": 0, "cohesive_energy_eV_per_atom": 3.02, "band_gap_eV": 1.74, "gap_is_direct": false, "least_direct_gap_eV": 2.01, "density_g_per_cm3": 5.27, "volume_Å3_per_atom": 22.55, "magnetic_order": "none", "dimensions_of_bonding": 3, "is_polar": true, "nearest_neighbours_Å": {"P–S": 2.07, "Ag–S": 2.5, "Ag–Br": 2.71}, "neighbours": {"Ag1": "2 S at 2.54 Å and 2 Br at 2.76 Å [AgS₂Br₂ tetrahedron, angles 88 to 115°]", "Ag2": "3 S (1 at 2.50, 1 at 2.54 and 1 at 3.07 Å), 2 Br at 2.71 and 3.11 Å and 1 Ag at 3.17 Å", "P": "4 S at 2.07 Å", "S1": "1 P at 2.07 Å and 3 Ag at 2.54 Å", "S2": "1 P at 2.07 Å and 4 Ag (2 at 2.50 and 2 at 3.07 Å)", "Br": "5 Ag (2 at 2.71, 1 at 2.76 and 2 at 3.11 Å)"}, "lowest_mixture_of_other_formulas": [{"formula": "Ag3PS4", "space_group": "Pmn2_1", "share_of_atoms": 0.667, "formation_energy_eV_per_atom": -0.266, "structure_is_from": "the Materials Project"}, {"formula": "AgBr", "space_group": "Fm-3m", "share_of_atoms": 0.333, "formation_energy_eV_per_atom": -0.456, "structure_is_from": "the Materials Project"}], "energy_above_that_mixture_meV_per_atom": -2}, "structure": {"cell": {"a": 7.507, "b": 11.288, "c": 6.387}, "sites": [["Ag", "2a", 0, 0, 0], ["Ag", "8f", 0.2892, 0.1922, 0.4365], ["P", "2b", 0.5, 0, 0.0388], ["S", "4c", 0.2761, 0, 0.2288], ["S", "4e", 0.5, 0.1447, 0.8403], ["Br", "4d", 0, 0.1693, 0.6883]], "relaxed_in": "r²SCAN", "before_relaxation": {"source": "a calculated one, made by putting other elements into a structure from the Materials Project or the Crystallography Open Database and relaxing it with the learned potential PET-OMat", "space_group": "Amm2", "cell": {"a": 7.575, "b": 11.373, "c": 6.442}, "sites": [["Ag", "2a", 0, 0, 0], ["Ag", "8f", 0.2894, 0.1933, 0.4337], ["P", "2b", 0.5, 0, 0.0432], ["S", "4c", 0.276, 0, 0.2318], ["S", "4e", 0.5, 0.1442, 0.8439], ["Br", "4d", 0, 0.1677, 0.6842]]}}, "notes_on_the_results": {"notes": ["Through its 2 S and 2 Br, Ag1 shares corners with 12 Ag (Ag–Br/S–Ag 89 to 120°) and 2 P. Through its 3 S and 2 Br, Ag2 shares edges with 4 Ag, and corners with 8 Ag (Ag–Br/S–Ag 89 to 144°) and 3 P. Through its 4 S, P shares corners with 14 Ag.", "The formation energy is relative to fcc Ag, black P (measured enthalpies usually start from red P or else from white P, which lies higher), orthorhombic S₈ and solid Br₂.", "The relaxed crystal is itself among the listed phases, one from OQMD.", "No moments survive from a start with parallel spins.", "The band gap is indirect, from a point near k = (0, 1, 0.14) to Γ. The least direct gap lies at Γ. Here k is in the reciprocal axes of the conventional cell."]}, "run_times": {"relaxation_and_ground_state": ["The learned potential PET-MAD, first guess at the structure, which DFT may not use (12 atoms): 13 s on 4 vCPUs (AMD EPYC).", "r²SCAN single point, 2 runs (12 atoms): 11 s (36 k-points, spin-polarised) and 15 s (144 k-points) on 4 vCPUs (AMD EPYC).", "r²SCAN relaxation (12 atoms, 36 k-points, 6 steps): 12 s on 4 vCPUs (AMD EPYC).", "r²SCAN single point with band energies (12 atoms, 36 k-points, bands at 67 k-points): 11 s on 16 vCPUs (Intel Xeon).", "r²SCAN single point with band energies (12 atoms, 36 k-points, bands at 20 k-points): 10 s on 4 vCPUs (AMD EPYC).", "Together these used 7.0 vCPU-minutes."]}}